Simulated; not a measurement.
{"formula": "Cs2Hg2F7", "space_group": "P-1", "property": "magnetic ground state among collinear orders", "method": {"name": "r²SCAN", "program": "dft", "known_error": "On insulators without a U in our tests, it told rightly whether a magnet has a net moment or is an antiferromagnet in 124 of 135, missed measured ordered moments by 0.4 μB on average, and gave an order to 9 of 22 that really have none. Its competing phases and elements may have used any of our builds. Put on one zero, their energies agreed within 0.13 meV per atom in nine of ten, but about one magnetic run in fifty ended in another state."}, "notes": ["The moments are spins alone, and a site's is that within a sphere whose radius is about 0.4 of its atom's shortest bond.", "A label such as F1 counts that element's sites, in the structure's order.", "The values with spin–orbit coupling rest on a further run, with no atom moved and the spins started along c. All the others leave it out."], "caution": "Some of these results are doubtful; see the notes after them.", "structure": {"cell": {"a": 4.818, "b": 6.972, "c": 7.374, "alpha": 109.05, "beta": 103.32, "gamma": 90.75}, "sites": [["Cs", "2i", 0.3431, 0.6116, 0.7905], ["Hg", "2i", 0.1776, 0.9775, 0.305], ["F", "1a", 0, 0, 0], ["F", "2i", 0.151, 0.6673, 0.1838], ["F", "2i", 0.2166, 0.2909, 0.4041], ["F", "2i", 0.2998, 0.9929, 0.6307]], "relaxed_in": "r²SCAN", "starting_structure": "a calculated one from the Alexandria database"}, "values": {"magnetic_order": "ferromagnetic", "kind_of_order_is_decided_in_this_method": false, "net_moment_μB_per_formula_unit": 1.0, "magnetisation_T": 0.051, "site_moments_μB": {"Hg": 0.17, "F1": 0.2, "F2": 0.09, "F3": 0.08, "F4": 0.07}, "with_spin_orbit": {"sizes_of_spin_moments_μB": {"Hg": 0.17, "F": {"from": 0.07, "to": 0.19}}, "net_spin_moment_μB_per_formula_unit": 0.97}, "without_it_on_the_same_k_points": {"sizes_of_spin_moments_μB": {"Hg": 0.17, "F": {"from": 0.07, "to": 0.2}}, "net_spin_moment_μB_per_formula_unit": 1.0}, "list_of_orders": [{"order": "parallel spins", "energy_meV_per_magnetic_atom": 0}, {"order": "spins opposed in none of the Hg–Hg pairs at 3.60 Å, none at 3.64 Å, none at 4.82 Å and all at 6.64 Å", "energy_meV_per_magnetic_atom": 0.1}, {"order": "spins opposed in all of the Hg–Hg pairs at 3.60 Å, none at 3.64 Å, all at 4.82 Å and none at 6.64 Å", "energy_meV_per_magnetic_atom": 0.5}, {"order": "spins opposed in none of the Hg–Hg pairs at 3.60 Å, all at 3.64 Å, all at 4.82 Å and none at 6.64 Å", "energy_meV_per_magnetic_atom": 0.6}]}, "ground_state": {"method": "r²SCAN", "program": "dft", "energy_above_hull_meV_per_atom": 22}, "notes_on_the_results": {"notes": ["A second start reached a lower form with another magnetic state, so the kind of order isn't decided.", "By their coarse meshes of k-points, the list's energies can be several meV off.", "Started from a learned potential's guess instead, DFT relaxes the crystal into another form, with space group C2/m and 20.00 Å³ per atom, which is 5 meV per atom lower. That form has no moments.", "The magnetic order is undecided, since the lowest states are too close to rank with confidence. One of them has opposed spins and no net moment, and the values are for another. The pairs that F bridges at over 140° are Hg–F–Hg at 4.54 Å (180°) and 4.82 Å (159°).", "This is the lowest state found from 17 collinear starts. The list's distances and energies, per Hg, are from rougher runs with fewer k-points, on the structure relaxed from parallel spins. With the full k-points, and relaxed only where that promised a gain, the best other state lies 0.1 meV per Hg higher. In the rougher runs, an opposed order at +0.8 meV per Hg has a gap in r²SCAN that is 0.14 eV wider than parallel spins'. The list leaves out further states, from +0.6 up.", "In r²SCAN, a gap as narrow as this crystal's is often half the real one, or less."]}}